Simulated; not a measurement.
{"formula": "GaSb", "space_group": "F-43m", "property": "relaxed structure and ground state", "method": {"name": "r²SCAN0", "program": "dft", "in_general": "The crystal is relaxed with density functional theory in a plane-wave PAW code, using r²SCAN0, a hybrid of r²SCAN with a quarter of exact exchange, with spin. DFT starts from a learned potential's guess (PET-MAD or PET-OMat) where that lies near the starting structure, and from the starting structure too where the guess goes far. A few collinear magnetic orders are tried wherever a moment survives, and the relaxation keeps the starting symmetry unless such an order lowers it. All this is at 0 K, for perfectly ordered crystals, without zero-point energy, spin–orbit coupling, a Hubbard U or long-range dispersion forces. Here r²SCAN relaxes each crystal first and searches its magnetic orders. r²SCAN0 then relaxes it again on a coarser k-mesh, and its energy is corrected to the usual mesh by the change that r²SCAN shows between the two. In HSE06, where we tested it, that leaves an error of about 2 meV per atom in an insulator, and up to 20 in a metal. Where both functionals give a crystal no moments and a gap of over 0.15 eV, and r²SCAN shows that the coarser mesh displaces its structure, that is corrected in the same way.", "caveats": ["r²SCAN0 is meant for wide gaps. In our tests, those that it put under 5 eV were 0.8 eV too wide on average."]}, "values": {"volume_Å3_per_atom": 28.32, "density_g_per_cm3": 5.61, "formation_energy_eV_per_atom": -0.32, "band_gap_eV": 1.68, "least_direct_gap_eV": 1.68, "magnetic_order": "none"}, "structure": {"cell": {"a": 6.096}, "sites": [["Ga", "4a", 0, 0, 0], ["Sb", "4c", 0.25, 0.25, 0.25]], "relaxed_in": "r²SCAN0", "starting_structure": "a calculated one from the Materials Project", "before_relaxation": {"space_group": "F-43m", "cell": {"a": 6.137}, "sites": [["Ga", "4a", 0, 0, 0], ["Sb", "4c", 0.25, 0.25, 0.25]]}}, "notes_on_the_results": {"notes": ["Relaxed GaSb: space group F-43m, 2 atoms in the primitive cell, 28.32 Å³ per atom, 5.61 g/cm³", "Neighbours: Ga has 4 Sb at 2.64 Å [tetrahedron]. Sb has 4 Ga at 2.64 Å [tetrahedron].", "Formation energy: −0.320 eV per atom, from α-Ga (space group Cmce) and rhombohedral Sb (space group R-3m).", "Magnetism: no moments.", "r²SCAN had relaxed the crystal to 28.81 Å³ per atom.", "Band gap (r²SCAN0): 1.68 eV, direct, at Γ. On this structure r²SCAN's gap is 0.55 eV, and direct. r²SCAN0 is meant for wide gaps. In our tests, those that it put under 5 eV were 0.8 eV too wide on average."]}, "run_times": {"this_calculation": ["r²SCAN single point, 4 runs (2 atoms): from 1 s (5×5×5 k-mesh) to 10 s (6×6×6 k-mesh, spin-polarised) on 4 vCPUs (Intel Xeon), summing to 19 s.", "r²SCAN relaxation (2 atoms, 7×7×7 k-mesh, 4 steps): 8 s on 4 vCPUs (Intel Xeon).", "r²SCAN0 relaxation (2 atoms, 5×5×5 k-mesh, 4 steps): 39 s on 16 vCPUs (Intel Xeon).", "r²SCAN single point with band energies, 2 runs (2 atoms, 7×7×7 k-mesh): 1 s (bands at 9 k-points) and 5 s (bands at 83 k-points) on 4 vCPUs (Intel Xeon).", "r²SCAN0 single point (2 atoms, 7×7×7 k-mesh): 7 s on 16 vCPUs (Intel Xeon).", "r²SCAN0 single point with band energies (2 atoms, 7×7×7 k-mesh, bands at 3 k-points): 12 s on 16 vCPUs (Intel Xeon).", "Together these used 18 vCPU-minutes."]}}